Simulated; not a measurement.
{"series": "CH3CHCH* → CH3CHC* + H*, on the clean faces of conductors", "what_changes": "the face", "about": "These values are gathered from the members' own records, and the series may have further members that aren't given here. A pair of members is compared in the methods that have both. The methods disagree on it if two put it in opposite orders, each by more than any stated margin, and it's otherwise too close to tell if one is within that margin. Signs are counted likewise. A percentage is null where the mean size is within the margin. Agreement between methods doesn't show that they're right.", "quantities": [{"quantity": "the reaction's energy, in eV", "methods_and_checks": ["Plane-wave PAW DFT. rev-vdW-DF2 made the structures and vibrations, from starts that learned potentials proposed, and r²SCAN+rVV10, optB88-vdW and RPBE are single points on those structures. optB88-vdW is close kin to rev-vdW-DF2, so their agreement shows little, and RPBE has no dispersion, so it binds large fragments too weakly. A star marks what is adsorbed. Each fragment is alone in its cell on a clean face, where a film that grows is crowded and rough. Energies are electronic, with no zero-point energy unless they say so. Against 9 binding energies of H, O and small molecules on Ru, Rh and Ir, derived from measurements, the mean absolute error was 0.33 eV (29% of the mean size) in rev-vdW-DF2, 0.49 (43%) in r²SCAN+rVV10, 0.33 (29%) in optB88-vdW and 0.29 (25%) in RPBE. In rev-vdW-DF2, all of them were too strong. RPBE's error is mostly that of NH₃ and two alkanes, which it binds too weakly or not at all. In rev-vdW-DF2, 7 differences between them of over 0.2 eV (0.61 on average) were 25% off, and 100% had the right sign. So rev-vdW-DF2 missed our pass mark (0.2 eV and 25%, with differences under 50% off and 85% right in sign). Trends between faces are barely tested. No measured case had a halogen, a precursor or a large ligand, or was on Mo or a compound."], "members": [{"member": "Al₃Ti(110)", "rev-vdW-DF2": 0.06, "r²SCAN+rVV10": 0.13, "optB88-vdW": 0.03, "RPBE": 0.26}, {"member": "Co(0001)", "rev-vdW-DF2": -0.31, "r²SCAN+rVV10": -0.2, "optB88-vdW": -0.3, "RPBE": -0.27}, {"member": "CoAl(110)", "rev-vdW-DF2": -0.48, "r²SCAN+rVV10": -0.59, "optB88-vdW": -0.43, "RPBE": -0.44}, {"member": "θ-CuAl₂(001)", "rev-vdW-DF2": 0.77, "r²SCAN+rVV10": 0.82, "optB88-vdW": 0.72, "RPBE": 0.71}], "agreement": {"margin": 0.05, "all methods but RPBE": {"on_each_member's_sign": {"agree": 3, "disagree": 0, "too_close_to_tell": 1}, "on_each_pair's_order": {"agree": 6, "disagree": 0}}, "all methods": {"on_each_member's_sign": {"agree": 3, "disagree": 0, "too_close_to_tell": 1}, "on_each_pair's_order": {"agree": 6, "disagree": 0}}, "r²SCAN+rVV10 against rev-vdW-DF2": {"on_each_member's_sign": {"agree": 4, "disagree": 0}, "on_each_pair's_order": {"agree": 6, "disagree": 0}, "mean_difference": 0.03, "mean_absolute_difference_as_percent_of_the_mean_size": 21.0, "mean_absolute_difference_in_changes_between_members_as_percent_of_their_mean_size": 16.5}, "optB88-vdW against rev-vdW-DF2": {"on_each_member's_sign": {"agree": 3, "disagree": 0, "too_close_to_tell": 1}, "on_each_pair's_order": {"agree": 6, "disagree": 0}, "mean_difference": -0.005, "mean_absolute_difference_as_percent_of_the_mean_size": 8.6, "mean_absolute_difference_in_changes_between_members_as_percent_of_their_mean_size": 8.3}, "RPBE against rev-vdW-DF2": {"on_each_member's_sign": {"agree": 4, "disagree": 0}, "on_each_pair's_order": {"agree": 6, "disagree": 0}, "mean_difference": 0.055, "mean_absolute_difference_as_percent_of_the_mean_size": 21.0, "mean_absolute_difference_in_changes_between_members_as_percent_of_their_mean_size": 18.9}}}, {"quantity": "the barrier, as the rise from the reactants to the highest of them, the top and the products, in eV", "methods_and_checks": ["Plane-wave PAW DFT. rev-vdW-DF2 made the structures and vibrations, from starts that learned potentials proposed, and r²SCAN+rVV10, optB88-vdW and RPBE are single points on those structures. optB88-vdW is close kin to rev-vdW-DF2, so their agreement shows little, and RPBE has no dispersion, so it binds large fragments too weakly. A star marks what is adsorbed. Each fragment is alone in its cell on a clean face, where a film that grows is crowded and rough. Energies are electronic, with no zero-point energy unless they say so. Against 15 barriers of small molecules on Ru, Rh, Ir and NiAl, derived from measurements (three are those of functionals that match molecular beams, one of them RPBE), the mean absolute error was 0.41 eV (46% of the mean size) in rev-vdW-DF2, 0.50 (55%) in r²SCAN+rVV10, 0.35 (39%) in optB88-vdW and 0.16 (18%) in RPBE. On average rev-vdW-DF2 put the 7 from the gas 0.56 eV (77%) too low, the 5 splittings on the surface 0.29 eV (31%) too low and the 3 recombinations 0.28 eV (22%) too high. In rev-vdW-DF2, 29 differences between them of over 0.2 eV (0.87 on average) were 58% off, and 86% had the right sign. So rev-vdW-DF2 missed our pass mark (0.2 eV and 25%, with differences under 50% off and 85% right in sign). RPBE met it. Trends between faces are barely tested. No measured case had a halogen, a precursor or a large ligand, or was on Mo or a silicide."], "members": [{"member": "Al₃Ti(110)", "rev-vdW-DF2": 0.4, "r²SCAN+rVV10": 0.46, "optB88-vdW": 0.41, "RPBE": 0.46}, {"member": "Co(0001)", "rev-vdW-DF2": 0.25, "r²SCAN+rVV10": 0.41, "optB88-vdW": 0.27, "RPBE": 0.31}, {"member": "CoAl(110)", "rev-vdW-DF2": 0.35, "r²SCAN+rVV10": 0.38, "optB88-vdW": 0.36, "RPBE": 0.31}, {"member": "θ-CuAl₂(001)", "rev-vdW-DF2": 1.16, "r²SCAN+rVV10": 1.27, "optB88-vdW": 1.16, "RPBE": 1.17}], "agreement": {"margin": 0.05, "all methods but RPBE": {"on_each_member's_sign": {"agree": 4, "disagree": 0}, "on_each_pair's_order": {"agree": 3, "disagree": 0, "too_close_to_tell": 3}}, "all methods": {"on_each_member's_sign": {"agree": 4, "disagree": 0}, "on_each_pair's_order": {"agree": 3, "disagree": 0, "too_close_to_tell": 3}}, "r²SCAN+rVV10 against rev-vdW-DF2": {"on_each_member's_sign": {"agree": 4, "disagree": 0}, "on_each_pair's_order": {"agree": 3, "disagree": 0, "too_close_to_tell": 3}, "mean_difference": 0.09, "mean_absolute_difference_as_percent_of_the_mean_size": 16.7, "mean_absolute_difference_in_changes_between_members_as_percent_of_their_mean_size": 15.8}, "optB88-vdW against rev-vdW-DF2": {"on_each_member's_sign": {"agree": 4, "disagree": 0}, "on_each_pair's_order": {"agree": 5, "disagree": 0, "too_close_to_tell": 1}, "mean_difference": 0.01, "mean_absolute_difference_as_percent_of_the_mean_size": 1.9, "mean_absolute_difference_in_changes_between_members_as_percent_of_their_mean_size": 2.2}, "RPBE against rev-vdW-DF2": {"on_each_member's_sign": {"agree": 4, "disagree": 0}, "on_each_pair's_order": {"agree": 4, "disagree": 0, "too_close_to_tell": 2}, "mean_difference": 0.0225, "mean_absolute_difference_as_percent_of_the_mean_size": 7.9, "mean_absolute_difference_in_changes_between_members_as_percent_of_their_mean_size": 12.6}}}]}